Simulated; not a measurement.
{"formula": "PbZrV2O8", "space_group": "P-3m1", "property": "refractive index and optical absorption", "method": {"name": "r²SCAN by independent particles, moved to HSE06's gap, without excitons, local fields, phonons or spin–orbit coupling", "program": "dft", "known_error": "In our tests on 54 crystals with direct gaps over 1.2 eV, it missed the refractive index measured below the gap by 3% on average, while Abbe numbers were about a quarter too high, and absorption near the edge was often only half the measured."}, "notes": ["If p, d or f levels of Pb form a band edge, spin–orbit coupling mixes them, which can brighten a weak or forbidden transition, though not one that parity forbids.", "The onsets share the error of HSE06's gap. In our tests on 35 oxides of early transition metals to which it gave over 4 eV, HSE06's gap was always wider than the measured one, mostly an edge of absorption, by 1.0 eV on average.", "The remaining notes are on the crystal's structure and ground state.", "In our tests on thirteen oxides of pentavalent V, the gap in r²SCAN was from 13% narrower than the measured one to 30% wider, and more often wider."], "caution": "Some of these results are doubtful; see the notes after them.", "values": {"refractive_index_at_long_wavelengths": 2.04, "electronic_permittivity": 4.16, "refractive_index_at_589_nm": 2.1, "refractive_index_at_589_nm_by_polarisation": {"across c": 2.07, "along c": 2.16}, "birefringence_at_long_wavelengths": 0.096, "birefringence_at_589_nm": 0.094, "abbe_number": 24, "onset_of_direct_absorption_at_1_per_μm_eV": 4.79, "onset_above_band_gap_eV": 0.3, "onset_of_direct_absorption_at_10_per_μm_eV": 4.84, "direct_absorption_at_589_nm_per_μm": 0, "efficiency_of_an_ideal_solar_cell_0.5_μm_thick_by_direct_absorption_percent": 0.0}, "structure": {"cell": {"a": 5.638, "c": 6.892}, "sites": [["Pb", "1a", 0, 0, 0], ["Zr", "1b", 0, 0, 0.5], ["V", "2d", "1/3", "2/3", 0.2288], ["O", "2d", "1/3", "2/3", 0.9924], ["O", "6i", 0.1644, 0.8356, 0.3078]], "relaxed_in": "r²SCAN", "starting_structure": "a calculated one from the Alexandria database"}, "ground_state": {"method": "r²SCAN", "program": "dft", "energy_above_hull_meV_per_atom": 32, "magnetic_order": "none"}, "notes_on_the_results": {"notes": ["Every transition is moved up by 1.12 eV, which makes the least direct gap 4.57 eV, as in HSE06. The band gap in HSE06 is 4.50 eV, and without phonons nothing is absorbed between the two.", "The transition across r²SCAN's least direct gap, at Γ, is forbidden or nearly so: its Kane energy 2|p|²/m is under 0.01 eV. The first transition at that point whose mean Kane energy is 1 eV or more lies 0.28 eV higher.", "The polarisations' onsets lie close together: their spread, from where one reaches 1 per μm to where all do, is 0.06 eV.", "Up to 12 eV, the mean ε₂, smoothed by 0.1 eV, has peaks of 5.2 at 5.4 eV and 7.1 at 8.1 eV.", "Spin–orbit coupling, which is left out, narrows the least direct gap by 0.05 eV, and may move the onsets by as much."]}, "run_times": {"this_property": ["HSE06 single point with band energies (12 atoms, 36 k-points, bands at 3 k-points): 16 s on 16 vCPUs (Intel Xeon).", "r²SCAN single point with independent-particle optics (12 atoms, 100 k-points, 105 bands, k·p interpolation between the k-points): 48 s on 4 vCPUs (Intel Xeon).", "r²SCAN single point with independent-particle optics (12 atoms, 100 k-points, 1 k-point for the optics, 36 empty bands): 14 s on 4 vCPUs (Intel Xeon).", "Together these used 8.4 vCPU-minutes."]}}